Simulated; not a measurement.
{"what": "The least recoil energy that knocks O off a surface, as in sputtering and in the ion step of plasma atomic layer etching", "surface": "bare TiN(100), then modified (added O: 16 in the cell, or 22.4 per nm²)", "kick": "It's given to the O atom, along the outward normal.", "series": "Other records change the material, its ending, the modifier, its coverage, the kicked atoms or the angle.", "method": "Born–Oppenheimer molecular dynamics in plane-wave PAW DFT, with r²SCAN in VASP, a cutoff of 400 eV and no dipole correction. It has a shifted 2×2 mesh, Gaussian smearing of 0.2 eV, whose free energy it follows, and the PAW files N, O and Ti_pv.", "search": "The kicked atoms are given one common velocity, and the rest start still, at 0 K. Velocity Verlet moves them on VASP's forces, with no thermostat and a time step that keeps each move under about 0.1 Å. As bonds stretch, the electrons are solved again from spin-polarised starts, and a lower state is taken. A trial near the threshold then goes back to about where that state became the lower. The energy that it still gains is added to the outward motion of the kicked atoms and their ligands. A trial ends once the leading atom has turned back, or has come clear, with whatever it carries, by 2.5 Å more than the covalent radii's sum and at least 4 Å, or by 0.8 Å less once it's over the whole slab and pulled by under 0.2 eV/Å. One that does neither in 1.6 ps or 700 steps, or that nears the slab's next image, counts as not leaving. One that is clear counts as leaving if it has energy to spare. That is its kinetic energy along the normal, less the binding that remains and the numerical drift of the total energy, of which a hot molecule, or one with atoms that weren't kicked, is charged only its rise's share. The binding comes from the slab and the fragment calculated apart, each neutral and as it stands. Kicks are tried until one that takes it off and one that doesn't lie within 6%. That assumes that a stronger kick never does less, which can fail where the atom runs into others or can take them with it. Where that seemed likely, a weaker kick was tried too.", "limits": "This is one site and one direction, and counts only the first flight. What leaves is taken to be neutral, and the electrons stay in their lowest state that was found. Their total spin is free to change, which a real flight may be too quick for, and would then cost more. There are no vibrations, which would spread the threshold, and no spin–orbit coupling, which would lower it for a heavy open-shell atom. It isn't the ion energy at which sputtering begins, since an ion passes on only part of its energy, and that has to be turned outwards.", "check_against_measurements": "Three thresholds in r²SCAN were checked against electron-beam damage. A threshold's largest part is the energy to free an atom, which was checked by 24 elements' cohesive energies, without zero-point or spin–orbit terms. In r²SCAN those are a mean of 0.36 eV (6%) off, and the differences between elements 0.51 eV (25%), of which 94% have the right sign. The three thresholds meet the marks that were set beforehand, and those differences miss theirs, of 20%. Neither check has a surface of this sort, so it's unchecked.", "slab": "Ti₃₂N₃₂O₁₆, over 71 Å². The slab was cut from the bulk crystal, with 4 atomic layers. The lowest 2 are held at the bulk's places. The modified layer is the lowest, in r²SCAN+rVV10 in our DFT code, of those that learned potentials proposed after 20,412 trial structures. A plasma leaves a layer that is less ordered, and often thicker. Its lattice is r²SCAN+rVV10's, from our DFT code. Its free atoms were relaxed in r²SCAN in VASP, to a largest force of 0.04 eV/Å.", "threshold_in_r²SCAN": {"eV": 9.65, "between_eV": [9.389, 9.905], "found": "as the middle of those two kicks, to within 2.7%", "the_O_leaves_just_above_it_as": "O", "ratio_to_the_frozen_removal_energy": 1.1}, "the_kicked_atoms": {"about": "In r²SCAN, before the kick. Bonds are judged by distance, up to 1.25 times the covalent radii's sum, but none is counted between a compound's cations, and only one for an H on a non-metal. Bader's charges scatter by about 0.1 e between like atoms.", "kicked_mass_Da": 16.0, "depth_of_the_O_under_the_highest_atom_Å": 0.0, "bonds_to_the_rest_Å": {"O–Ti": [1.81, 1.82]}, "Bader_charges_e": {"the_kicked_O": -1.04, "mean_of_the_atoms_that_hold_it": {"Ti": 2.13}}}, "frozen_removal_energy": {"about": "The energy to take the kicked atoms far away with every atom frozen, theirs and the slab's, as single points on the r²SCAN structure. The slab and the free atoms are each neutral, and each the lowest that a few starting spins led to. The other methods start from r²SCAN's electronic states, and only rVV10 has long-range dispersion. Nothing relaxes, so it's more than a desorption energy.", "eV": {"r²SCAN": 8.79, "r²SCAN+rVV10": 8.87, "PBEsol": 9.2, "RPBE": 8.25}, "the_methods": "agree that it costs energy", "spread_eV": 0.95, "spread_%_of_r²SCAN's": 10.8, "moments_in_r²SCAN_μB": {"free O": 2, "the slab that is left": 0.07}}, "trials_in_r²SCAN": [{"kick_eV": 9.389, "outcome": "the O turned back", "after_fs": 92, "steps_calculated": 46, "highest_rise_Å": 2.61, "drift_of_the_total_energy_%_of_the_kick": 0.5}, {"kick_eV": 9.905, "outcome": "O leaves", "after_fs": 77, "steps_calculated": 59, "highest_rise_Å": 3.48, "kinetic_energy_along_the_normal_eV": 0.48, "binding_that_remains_eV": 0.28, "spare_eV": 0.28, "gained_by_changes_of_spin_state_eV": 0.06, "drift_of_the_total_energy_%_of_the_kick": -0.8}, {"kick_eV": 12.6, "outcome": "O leaves", "after_fs": 37, "steps_calculated": 35, "highest_rise_Å": 3.12, "kinetic_energy_along_the_normal_eV": 3.64, "binding_that_remains_eV": 0.35, "spare_eV": 3.26, "drift_of_the_total_energy_%_of_the_kick": 0.2}], "the_slowest_flight_that_left": {"about": "In r²SCAN, after the kick of 9.905 eV. The rise, the kinetic energy and the pull are along the normal, for the centre of mass of the kicked atoms with any ligands that hung on them, less any that have broken away. Their moment is that within the PAW spheres, which hold only part of it.", "columns": ["fs", "rise_Å", "kinetic_energy_eV", "the_cell's_potential_energy_eV", "pull_back_eV_per_Å", "moment_μB"], "rows": [[5.1, 0.54, 7.88, 2.01, 6.16, 0.0], [11.27, 1.06, 4.5, 5.21, 6.07, 0.0], [18.16, 1.5, 2.58, 6.86, 2.68, 0.83], [28.89, 2.03, 1.54, 7.91, 1.56, 1.13], [42.97, 2.56, 0.91, 8.68, 0.8, 1.28], [59.72, 3.06, 0.62, 8.93, 0.42, 1.34]], "hardest_pull_eV_per_Å": 6.57, "at_a_rise_of_Å": 0.71, "as_O_comes_clear": {"angle_from_the_normal_deg": 4, "kinetic_energy_of_its_sideways_motion_eV": 0.0, "kinetic_energy_of_the_slab_eV": 0.49, "largest_move_of_an_atom_of_the_slab_Å": 0.31}}, "least_energy_of_a_particle_that_could_give_the_kick": {"about": "By the kinematics of one elastic head-on collision, from the r²SCAN threshold. They hold only for one direct hit from behind the atom, as by an electron that has crossed a thin foil, and aren't thresholds for a plasma's ions.", "an_ion_eV": {"He": 15.1, "Ne": 9.78, "Ar": 11.8, "Kr": 17.9, "Xe": 24.9}, "an_electron_keV": 66.1}, "tests_of_the_method": {"The frozen removal energy in r²SCAN on a shifted 4×4 mesh": {"eV": 8.79, "difference_eV": 0.0, "difference_%": 0.0}}, "structure": {"about": "In Å, with atoms counted from 0.", "cell": [[8.449, 0.0, 0.0], [0.0, 8.449, 0.0], [0.0, 0.0, 24.2]], "symbols": ["Ti", "Ti", "Ti", "Ti", "Ti", "Ti", "Ti", "Ti", "N", "N", "N", "N", "N", "N", "N", "N", "Ti", "Ti", "Ti", "Ti", "Ti", "Ti", "Ti", "Ti", "N", "N", "N", "N", "N", "N", "N", "N", "Ti", "Ti", "N", "Ti", "N", "N", "Ti", "Ti", "N", "O", "O", "O", "O", "O", "O", "O", "Ti", "N", "N", "Ti", "Ti", "N", "N", "Ti", "N", "Ti", "N", "N", "Ti", "Ti", "Ti", "Ti", "N", "N", "N", "Ti", "Ti", "N", "N", "O", "O", "O", "O", "O", "O", "O", "O", "O"], "positions": [[2.112, 4.224, 2.0], [4.224, 6.336, 2.0], [2.112, 0.0, 2.0], [4.224, 2.112, 2.0], [6.336, 4.224, 2.0], [0.0, 6.336, 2.0], [6.336, 0.0, 2.0], [0.0, 2.112, 2.0], [4.224, 4.224, 2.0], [6.336, 6.336, 2.0], [4.224, 0.0, 2.0], [6.336, 2.112, 2.0], [0.0, 4.224, 2.0], [2.112, 6.336, 2.0], [0.0, 0.0, 2.0], [2.112, 2.112, 2.0], [4.224, 4.224, 4.112], [6.336, 6.336, 4.112], [4.224, 0.0, 4.112], [6.336, 2.112, 4.112], [0.0, 4.224, 4.112], [2.112, 6.336, 4.112], [0.0, 0.0, 4.112], [2.112, 2.112, 4.112], [6.336, 4.224, 4.112], [0.0, 6.336, 4.112], [6.336, 0.0, 4.112], [0.0, 2.112, 4.112], [2.112, 4.224, 4.112], [4.224, 6.336, 4.112], [2.112, 0.0, 4.112], [4.224, 2.112, 4.112], [6.337, 4.226, 6.43], [8.449, 2.114, 6.264], [2.13, 2.095, 6.182], [4.225, 2.112, 10.086], [4.205, 0.02, 6.181], [4.24, -4.24, 6.191], [4.225, 2.112, 6.43], [4.225, -2.11, 6.26], [-2.128, 2.128, 6.19], [4.222, 2.106, 8.336], [3.991, 0.232, 10.616], [4.439, 4.009, 10.57], [2.341, -6.563, 10.606], [6.115, -6.114, 10.589], [-0.001, 2.107, 12.235], [2.118, 4.228, 12.234], [6.335, -0.001, 6.264], [-0.019, 4.244, 6.181], [0.016, -0.016, 6.19], [1.055, 3.169, 11.199], [2.11, 0.003, 10.086], [2.073, 4.192, 8.261], [4.276, -2.054, 9.415], [8.449, 6.337, 6.431], [2.096, 6.352, 6.191], [3.168, 5.281, 11.211], [4.254, 6.374, 8.261], [6.292, -0.04, 9.418], [10.56, 0.002, 6.431], [10.558, -4.226, 6.261], [5.28, -1.054, 11.198], [6.335, -4.222, 10.086], [6.309, -0.024, 8.262], [8.486, -6.294, 9.419], [-2.095, -2.13, 6.182], [-1.056, 1.057, 11.211], [0.0, -2.113, 10.086], [0.021, 2.139, 8.263], [2.052, -4.277, 9.415], [0.222, -0.223, 10.59], [8.443, 6.333, 8.337], [-0.233, -3.992, 10.617], [1.898, -1.896, 10.57], [2.115, 0.01, 8.336], [6.34, 0.003, 12.235], [6.342, -4.217, 8.336], [-1.884, -2.34, 10.606], [4.223, -2.119, 12.234]], "held_atoms": [0, 1, 2, 3, 4, 5, 6, 7, 8, 9, 10, 11, 12, 13, 14, 15, 16, 17, 18, 19, 20, 21, 22, 23, 24, 25, 26, 27, 28, 29, 30, 31], "kicked_atoms": [46], "direction_of_the_kick": [0, 0, 1], "moves_of_over_0.2_Å_by_the_end_of_the_trial_at_9.905_eV": {"O 44": [0.05, 0.02, 0.2], "O 46": [-0.07, -0.07, 3.48], "N 65": [0.14, 0.14, 0.13], "Ti 67": [0.02, 0.03, 0.3], "O 76": [-0.01, 0.0, 0.2]}}, "run_times": ["r²SCAN relaxation in VASP (80 atoms): 1,201 s on 32 vCPUs (AMD EPYC).", "single point in VASP (r²SCAN), 6 runs (79 to 80 atoms): 294 to 755 s each on 32 vCPUs (AMD EPYC, Intel Xeon).", "single points of a free atom or molecule in VASP, in several spin states (r²SCAN) (1 atoms): 37 s on 16 vCPUs (AMD EPYC).", "a leg of a r²SCAN trajectory in VASP, 11 runs (80 atoms): 1,579 to 7,685 s each on 32 vCPUs (AMD EPYC, Intel Xeon).", "single points in VASP (r²SCAN, r²SCAN+rVV10, PBEsol, RPBE), 2 runs (79 to 80 atoms): 283 to 486 s each on 32 vCPUs (AMD EPYC).", "single points of a free atom or molecule in VASP, in several spin states (r²SCAN, r²SCAN+rVV10, PBEsol, RPBE) (1 atoms): 45 s on 16 vCPUs (AMD EPYC).", "r²SCAN single point in VASP, with Bader's charges by critic2 (80 atoms): 312 s on 32 vCPUs (AMD EPYC)."]}